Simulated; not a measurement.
{"material": "monolayer InSe on Cr(110)", "family": "contacts to monolayer semiconductors", "design": {"channel": "InSe", "contact": "Cr", "face": null}, "system": "monolayer InSe on Cr(110)", "channel": "InSe", "contact": "Cr", "contact_structure": "bcc", "contact_face": "(110)", "method": "One unstrained sheet on a slab of the contact, relaxed in r²SCAN+rVV10 by our DFT code, with 0.1 eV of Gaussian smearing, from a structure that the learned potential PET-MAD had chosen and relaxed. The free sheet's HSE06 band edges, with spin–orbit shifts from r²SCAN in VASP, are placed by the electrostatic potential at the sheet's innermost atoms. The values are the cells' weighted mean.", "check_against_measurements": {"summary": "Against published spectra of 18 monolayers on clean conductors (such as those of Bruix et al.), hole barriers were 0.20 eV off (root mean square, and 0.64 at worst), and the change from one channel to another 0.13 eV off, while three monolayer transistors' electron barriers (Xing et al. and Liu et al.) were 0.16 to 0.63 eV under the calculated ones. The change from one contact to another is much less sure: in those spectra it was 0.23 eV off, no better than predicting no change (0.20), and in devices, mostly of thicker flakes that were calculated as one sheet, it was 0.34 eV off against 0.42, a gain that rests on one laboratory's series, with only 5 of 14 large calculated changes measured at half their size or more. One more measured contact gave no result, as its relaxation didn't settle. A later comparison, with one spectrum each of MoSSe, WSSe, PtTe₂, phosphorene, arsenene and PbI₂ (such as that of Sakano et al.), was worse: their hole barriers were 0.38 eV off (0.73 for phosphorene), and a change of channel 0.41 eV, against 0.73 for predicting none. Beyond those, only the dichalcogenides of Mo and W, PtSe₂, InSe and GaSe were compared. The other properties, the metallic compounds and most of the other contacts weren't.", "properties": {"electron barrier": {"bar": "missed, with an error of 0.23 eV in a change of contact in spectra, against 0.20 for predicting no change, though it met the bar in devices and, over all the spectra, for a change of channel", "least_change_taken_as_resolved": "0.45 eV"}, "hole barrier": {"bar": "missed, with an error of 0.23 eV in a change of contact in spectra, against 0.20 for predicting no change, though it met the bar in devices and, over all the spectra, for a change of channel", "least_change_taken_as_resolved": "0.45 eV"}}, "failed": {"a barrier's change between two contacts, against spectra": "an error in a change of 0.23 eV, against a bar of 0.40 and 0.20 for predicting no change, though it beat that against devices"}}, "limits": "This is an ideal, clean and static contact to an undoped sheet, unlike a metal that is evaporated straight onto one. The free sheet's edges are moved rigidly, which leaves out the contact's screening of the gap and the mixing of their states. Barriers read from transistors can be far lower. Only pure Fe, Co and Ni have spin, and no charge density wave is looked for, though a contact's free top layer can relax into one. The sheet can shift one thin slab's work function by up to about 0.3 eV.", "caution": "Some of these results are doubtful; see the notes after them.", "definitions": "The electron barrier is the sheet's conduction edge less the Fermi level, and the hole barrier the Fermi level less its valence edge. The spacing is between the two facing planes of atoms. The work of separation parts the two without letting either relax.", "free_sheet": {"structure": "GaSe type", "lattice_A": [4.007, 4.007], "ionisation_energy_eV": 6.473, "electron_affinity_eV": 4.061}, "values": {"electron_barrier_eV": 0.807, "hole_barrier_eV": 1.605, "work_function_of_slab_underside_eV": 5.041, "vacuum_level_change_on_adding_sheet_eV": 0.068, "rigid_work_of_separation_J_per_m2": 3.919, "spacing_between_outer_planes_A": 1.941}, "cells": [{"contact_thickness": "5 planes", "contact_strains": [0.0038, -0.0165], "area_A2": 55.62, "weight": 0.5, "values": {"electron_barrier_eV": 0.809, "hole_barrier_eV": 1.603, "work_function_of_slab_underside_eV": 5.031, "vacuum_level_change_on_adding_sheet_eV": 0.079, "rigid_work_of_separation_J_per_m2": 3.938, "spacing_between_outer_planes_A": 1.94}, "largest_force_eV_per_A": 0.032, "structure_from_learned_potential": {"cell_A": [[4.007, 0.0, 0.0], [0.0, 13.881, 0.0], [0.0, 0.0, 30.06]], "symbols": ["In", "In", "Se", "Se", "In", "In", "Se", "Se", "In", "In", "Se", "Se", "In", "In", "Se", "Se", "Cr", "Cr", "Cr", "Cr", "Cr", "Cr", "Cr", "Cr", "Cr", "Cr", "Cr", "Cr", "Cr", "Cr", "Cr", "Cr", "Cr", "Cr", "Cr", "Cr", "Cr", "Cr", "Cr", "Cr", "Cr", "Cr", "Cr", "Cr", "Cr", "Cr", "Cr", "Cr", "Cr", "Cr", "Cr", "Cr", "Cr", "Cr", "Cr", "Cr", "Cr", "Cr", "Cr", "Cr", "Cr", "Cr", "Cr", "Cr", "Cr", "Cr"], "positions_A": [[3.486, 9.63, 20.419], [3.378, 9.89, 17.605], [3.429, 11.757, 21.968], [1.337, 11.726, 16.913], [5.403, 13.31, 21.068], [3.201, 14.938, 19.392], [5.612, 15.178, 23.06], [3.994, 15.027, 16.753], [3.62, 16.529, 21.964], [1.369, 17.315, 19.263], [3.443, 19.023, 22.835], [4.063, 18.239, 16.809], [5.449, 19.671, 21.176], [7.373, 20.298, 18.684], [5.484, 22.32, 21.652], [5.376, 21.732, 16.921], [-0.015, -0.091, 14.807], [2.016, 1.358, 15.048], [-0.013, 2.772, 14.962], [2.013, 4.209, 15.04], [-0.027, 5.624, 14.817], [2.05, 6.967, 14.838], [-0.026, 8.344, 14.955], [2.077, 9.742, 15.148], [-0.009, 11.094, 14.953], [2.044, 12.488, 14.812], [0.0, 12.493, 12.943], [2.004, 0.0, 12.943], [0.0, 1.388, 12.943], [2.004, 2.776, 12.943], [0.0, 4.164, 12.943], [2.004, 5.552, 12.943], [0.0, 6.941, 12.943], [2.004, 8.329, 12.943], [0.0, 9.717, 12.943], [2.004, 11.105, 12.943], [0.0, 11.105, 10.923], [2.004, 12.493, 10.923], [0.0, 13.881, 10.923], [2.004, 1.388, 10.923], [0.0, 2.776, 10.923], [2.004, 4.164, 10.923], [0.0, 5.552, 10.923], [2.004, 6.941, 10.923], [0.0, 8.329, 10.923], [2.004, 9.717, 10.923], [0.0, 9.717, 8.917], [2.004, 11.105, 8.917], [0.0, 12.493, 8.917], [2.004, 13.881, 8.917], [0.0, 1.388, 8.917], [2.004, 2.776, 8.917], [0.0, 4.164, 8.917], [2.004, 5.552, 8.917], [0.0, 6.941, 8.917], [2.004, 8.329, 8.917], [0.0, 8.329, 7.0], [2.004, 9.717, 7.0], [0.0, 11.105, 7.0], [2.004, 12.493, 7.0], [0.0, 0.0, 7.0], [2.004, 1.388, 7.0], [0.0, 2.776, 7.0], [2.004, 4.164, 7.0], [0.0, 5.552, 7.0], [2.004, 6.941, 7.0]]}, "structure_after_dft": {"cell_A": [[4.007, 0.0, 0.0], [0.0, 13.881, 0.0], [0.0, 0.0, 30.06]], "symbols": ["In", "In", "Se", "Se", "In", "In", "Se", "Se", "In", "In", "Se", "Se", "In", "In", "Se", "Se", "Cr", "Cr", "Cr", "Cr", "Cr", "Cr", "Cr", "Cr", "Cr", "Cr", "Cr", "Cr", "Cr", "Cr", "Cr", "Cr", "Cr", "Cr", "Cr", "Cr", "Cr", "Cr", "Cr", "Cr", "Cr", "Cr", "Cr", "Cr", "Cr", "Cr", "Cr", "Cr", "Cr", "Cr", "Cr", "Cr", "Cr", "Cr", "Cr", "Cr", "Cr", "Cr", "Cr", "Cr", "Cr", "Cr", "Cr", "Cr", "Cr", "Cr"], "positions_A": [[3.444, 9.585, 20.35], [3.367, 9.907, 17.551], [3.364, 11.675, 21.974], [1.361, 11.725, 16.958], [5.349, 13.203, 21.07], [3.258, 14.738, 19.404], [5.625, 15.145, 22.969], [3.975, 15.023, 16.763], [3.634, 16.476, 21.841], [1.459, 17.183, 19.203], [3.448, 18.963, 22.701], [4.029, 18.221, 16.834], [5.448, 19.606, 21.027], [7.428, 20.348, 18.668], [5.445, 22.247, 21.57], [5.413, 21.767, 16.934], [-0.011, -0.059, 14.8], [2.003, 1.368, 15.019], [-0.005, 2.77, 14.976], [1.998, 4.19, 15.013], [-0.021, 5.598, 14.831], [2.036, 6.968, 14.844], [-0.02, 8.34, 14.952], [2.022, 9.744, 15.103], [-0.002, 11.11, 14.95], [2.039, 12.481, 14.83], [0.0, 12.493, 12.96], [2.004, 0.0, 12.96], [0.0, 1.388, 12.96], [2.004, 2.776, 12.96], [0.0, 4.164, 12.96], [2.004, 5.552, 12.96], [0.0, 6.941, 12.96], [2.004, 8.329, 12.96], [0.0, 9.717, 12.96], [2.004, 11.105, 12.96], [0.0, 11.105, 10.954], [2.004, 12.493, 10.954], [0.0, 13.881, 10.954], [2.004, 1.388, 10.954], [0.0, 2.776, 10.954], [2.004, 4.164, 10.954], [0.0, 5.552, 10.954], [2.004, 6.941, 10.954], [0.0, 8.329, 10.954], [2.004, 9.717, 10.954], [0.0, 9.717, 8.938], [2.004, 11.105, 8.938], [0.0, 12.493, 8.938], [2.004, 13.881, 8.938], [0.0, 1.388, 8.938], [2.004, 2.776, 8.938], [0.0, 4.164, 8.938], [2.004, 5.552, 8.938], [0.0, 6.941, 8.938], [2.004, 8.329, 8.938], [0.0, 8.329, 7.012], [2.004, 9.717, 7.012], [0.0, 11.105, 7.012], [2.004, 12.493, 7.012], [0.0, 0.0, 7.012], [2.004, 1.388, 7.012], [0.0, 2.776, 7.012], [2.004, 4.164, 7.012], [0.0, 5.552, 7.012], [2.004, 6.941, 7.012]]}}, {"contact_thickness": "6 planes", "contact_strains": [0.0038, -0.0165], "area_A2": 55.62, "weight": 0.5, "values": {"electron_barrier_eV": 0.806, "hole_barrier_eV": 1.606, "work_function_of_slab_underside_eV": 5.051, "vacuum_level_change_on_adding_sheet_eV": 0.056, "rigid_work_of_separation_J_per_m2": 3.9, "spacing_between_outer_planes_A": 1.943}, "largest_force_eV_per_A": 0.038, "structure_from_learned_potential": {"cell_A": [[4.007, 0.0, 0.0], [0.0, 13.881, 0.0], [0.0, 0.0, 32.081]], "symbols": ["In", "In", "Se", "Se", "In", "In", "Se", "Se", "In", "In", "Se", "Se", "In", "In", "Se", "Se", "Cr", "Cr", "Cr", "Cr", "Cr", "Cr", "Cr", "Cr", "Cr", "Cr", "Cr", "Cr", "Cr", "Cr", "Cr", "Cr", "Cr", "Cr", "Cr", "Cr", "Cr", "Cr", "Cr", "Cr", "Cr", "Cr", "Cr", "Cr", "Cr", "Cr", "Cr", "Cr", "Cr", "Cr", "Cr", "Cr", "Cr", "Cr", "Cr", "Cr", "Cr", "Cr", "Cr", "Cr", "Cr", "Cr", "Cr", "Cr", "Cr", "Cr", "Cr", "Cr", "Cr", "Cr", "Cr", "Cr", "Cr", "Cr", "Cr", "Cr"], "positions_A": [[3.413, 3.628, 23.08], [1.184, 5.268, 21.404], [3.611, 5.484, 25.081], [1.991, 5.309, 18.766], [5.625, 6.831, 23.981], [3.368, 7.639, 21.264], [5.43, 9.319, 24.863], [6.052, 8.529, 18.818], [3.43, 9.968, 23.205], [5.386, 10.597, 20.705], [3.479, 12.619, 23.673], [3.382, 12.021, 18.939], [5.49, 13.804, 22.434], [5.384, 14.061, 19.624], [5.446, 15.948, 23.962], [3.346, 15.892, 18.93], [0.07, 0.029, 17.164], [1.995, 1.379, 16.972], [0.039, 2.772, 16.825], [1.987, 4.073, 16.821], [0.012, 5.524, 17.062], [1.99, 6.937, 16.976], [0.007, 8.378, 17.049], [1.978, 9.794, 16.83], [0.044, 11.136, 16.852], [1.979, 12.512, 16.975], [0.0, 12.493, 14.96], [2.004, 0.0, 14.96], [0.0, 1.388, 14.96], [2.004, 2.776, 14.96], [0.0, 4.164, 14.96], [2.004, 5.552, 14.96], [0.0, 6.941, 14.96], [2.004, 8.329, 14.96], [0.0, 9.717, 14.96], [2.004, 11.105, 14.96], [0.0, 11.105, 12.941], [2.004, 12.493, 12.941], [0.0, 13.881, 12.941], [2.004, 1.388, 12.941], [0.0, 2.776, 12.941], [2.004, 4.164, 12.941], [0.0, 5.552, 12.941], [2.004, 6.941, 12.941], [0.0, 8.329, 12.941], [2.004, 9.717, 12.941], [0.0, 9.717, 10.925], [2.004, 11.105, 10.925], [0.0, 12.493, 10.925], [2.004, 13.881, 10.925], [0.0, 1.388, 10.925], [2.004, 2.776, 10.925], [0.0, 4.164, 10.925], [2.004, 5.552, 10.925], [0.0, 6.941, 10.925], [2.004, 8.329, 10.925], [0.0, 8.329, 8.917], [2.004, 9.717, 8.917], [0.0, 11.105, 8.917], [2.004, 12.493, 8.917], [0.0, 0.0, 8.917], [2.004, 1.388, 8.917], [0.0, 2.776, 8.917], [2.004, 4.164, 8.917], [0.0, 5.552, 8.917], [2.004, 6.941, 8.917], [0.0, 6.941, 7.0], [2.004, 8.329, 7.0], [0.0, 9.717, 7.0], [2.004, 11.105, 7.0], [0.0, 12.493, 7.0], [2.004, 13.881, 7.0], [0.0, 1.388, 7.0], [2.004, 2.776, 7.0], [0.0, 4.164, 7.0], [2.004, 5.552, 7.0]]}, "structure_after_dft": {"cell_A": [[4.007, 0.0, 0.0], [0.0, 13.881, 0.0], [0.0, 0.0, 32.081]], "symbols": ["In", "In", "Se", "Se", "In", "In", "Se", "Se", "In", "In", "Se", "Se", "In", "In", "Se", "Se", "Cr", "Cr", "Cr", "Cr", "Cr", "Cr", "Cr", "Cr", "Cr", "Cr", "Cr", "Cr", "Cr", "Cr", "Cr", "Cr", "Cr", "Cr", "Cr", "Cr", "Cr", "Cr", "Cr", "Cr", "Cr", "Cr", "Cr", "Cr", "Cr", "Cr", "Cr", "Cr", "Cr", "Cr", "Cr", "Cr", "Cr", "Cr", "Cr", "Cr", "Cr", "Cr", "Cr", "Cr", "Cr", "Cr", "Cr", "Cr", "Cr", "Cr", "Cr", "Cr", "Cr", "Cr", "Cr", "Cr", "Cr", "Cr", "Cr", "Cr"], "positions_A": [[3.349, 3.487, 23.08], [1.263, 5.019, 21.414], [3.619, 5.431, 24.977], [1.974, 5.309, 18.772], [5.635, 6.763, 23.848], [3.477, 7.472, 21.209], [5.458, 9.248, 24.714], [6.021, 8.508, 18.843], [3.45, 9.894, 23.041], [5.441, 10.63, 20.69], [3.445, 12.536, 23.582], [3.415, 12.042, 18.95], [5.45, 13.75, 22.357], [5.37, 14.071, 19.556], [5.371, 15.84, 23.982], [3.367, 15.896, 18.975], [0.023, 0.025, 17.101], [2.004, 1.395, 16.962], [0.036, 2.767, 16.844], [1.992, 4.103, 16.811], [0.001, 5.53, 17.035], [1.999, 6.935, 16.98], [-0.006, 8.353, 17.028], [1.982, 9.768, 16.842], [0.033, 11.126, 16.857], [1.985, 12.505, 16.968], [0.0, 12.493, 14.968], [2.004, 0.0, 14.968], [0.0, 1.388, 14.968], [2.004, 2.776, 14.968], [0.0, 4.164, 14.968], [2.004, 5.552, 14.968], [0.0, 6.941, 14.968], [2.004, 8.329, 14.968], [0.0, 9.717, 14.968], [2.004, 11.105, 14.968], [0.0, 11.105, 12.962], [2.004, 12.493, 12.962], [0.0, 13.881, 12.962], [2.004, 1.388, 12.962], [0.0, 2.776, 12.962], [2.004, 4.164, 12.962], [0.0, 5.552, 12.962], [2.004, 6.941, 12.962], [0.0, 8.329, 12.962], [2.004, 9.717, 12.962], [0.0, 9.717, 10.956], [2.004, 11.105, 10.956], [0.0, 12.493, 10.956], [2.004, 13.881, 10.956], [0.0, 1.388, 10.956], [2.004, 2.776, 10.956], [0.0, 4.164, 10.956], [2.004, 5.552, 10.956], [0.0, 6.941, 10.956], [2.004, 8.329, 10.956], [0.0, 8.329, 8.938], [2.004, 9.717, 8.938], [0.0, 11.105, 8.938], [2.004, 12.493, 8.938], [0.0, 0.0, 8.938], [2.004, 1.388, 8.938], [0.0, 2.776, 8.938], [2.004, 4.164, 8.938], [0.0, 5.552, 8.938], [2.004, 6.941, 8.938], [0.0, 6.941, 7.01], [2.004, 8.329, 7.01], [0.0, 9.717, 7.01], [2.004, 11.105, 7.01], [0.0, 12.493, 7.01], [2.004, 13.881, 7.01], [0.0, 1.388, 7.01], [2.004, 2.776, 7.01], [0.0, 4.164, 7.01], [2.004, 5.552, 7.01]]}}], "notes_on_the_results": {"notes": ["a bond in the sheet has changed by over 10%, so the barriers only say where the free sheet's edges would lie"]}, "run_times": ["starting structure from the learned potential PET-MAD, 2 runs (66 to 76 atoms): 59 to 62 s each on 16 vCPUs (Intel Xeon).", "r²SCAN+rVV10 relaxation in our DFT code, 2 runs (66 to 76 atoms): 1,596 to 1,686 s each on 16 vCPUs (AMD EPYC, Intel Xeon).", "r²SCAN+rVV10 single point in our DFT code (66 atoms): 227 s on 16 vCPUs (AMD EPYC).", "r²SCAN+rVV10 single points on the whole and its two parts in our DFT code, 2 runs (66 to 76 atoms): 359 to 401 s each on 16 vCPUs (AMD EPYC, Intel Xeon).", "r²SCAN+rVV10 single point in our DFT code (76 atoms): 83 s on 60 vCPUs (AMD EPYC)."]}